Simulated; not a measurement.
{"formula": "Fe2P2O7", "space_group": "P-1", "property": "vacancy", "of": {"defect": "Fe vacancy", "charge": 0}, "method": {"name": "r²SCAN+U (U = 2.5 eV on Fe) supercell, relaxed in a fixed cell", "program": "dft", "known_error": ""}, "notes": ["Only the neutral defect was calculated, though in a crystal with a gap a charged one may cost less.", "The remaining notes are on the crystal's structure and ground state.", "In our tests on oxides, the gap in r²SCAN with a U missed measured ones by 0.5 eV on average, and was about as often too wide as too narrow.", "r²SCAN+U can choose the wrong magnetic order, or give one to a crystal that really has none."], "caution": "Some of these results are doubtful; see the notes after them.", "values": {"formation_energy_with_its_atom_put_in_its_element_eV": null, "element_as": null, "change_of_net_moment_muB": null}, "structure": {"cell": {"a": 4.503, "b": 5.253, "c": 5.525, "alpha": 103.7, "beta": 97.93, "gamma": 99.09}, "sites": [["Fe", "2i", 0.4826, 0.318, 0.6991], ["P", "2i", 0.0914, 0.784, 0.7868], ["O", "1a", 0, 0, 0], ["O", "2i", 0.2126, 0.3812, 0.3698], ["O", "2i", 0.2757, 0.9351, 0.6355], ["O", "2i", 0.2786, 0.6223, 0.9195]], "relaxed_in": "r²SCAN+U (U = 2.5 eV on Fe)", "starting_structure": "a measured one from the Crystallography Open Database"}, "ground_state": {"method": "r²SCAN+U", "program": "dft", "energy_above_hull_meV_per_atom": 0, "magnetic_order": "antiferromagnetic"}, "notes_on_the_results": {"notes": ["Those differ slightly, which adds to the error of any difference between the runs, and can by itself fail a check.", "Its energy isn't settled. Of the 60 atoms over 5.1 Å away, it moves 2 by more than the 0.5 Å that is allowed. The largest such move is O's 0.67 Å, so the supercell may be too small for it, or the crystal unstable. In a supercell of 110 atoms that repeats every 11.2 Å, the calculation gave 2.58 eV for the vacancy, against Fe's fitted energy. The cell's net moment changed by 4.00 μB. A lone vacancy's energy in this crystal may be very different, so nothing here counts as a value. A learned potential (PET-OMat) gave DFT its first guess. Four further starting structures for DFT had a new bond between two of the vacancy's anions, or one anion moved into the empty site. Those gave no clearly lower form."]}, "run_times": {"this_property": ["The learned potential PET-OMat, relaxations of a supercell with a vacancy (109 atoms, 1 defect position): 6.6 min on 16 vCPUs (AMD EPYC).", "r²SCAN+U relaxation in a fixed cell, 16 runs (8 k-points, spin-polarised): from 5.3 min (110 atoms, 9 steps) to 18 min (109 atoms, 24 steps) on 16 vCPUs, summing to 3.3 h.", "r²SCAN+U single point, 5 runs (spin-polarised): from 9 s (22 atoms, 40 k-points) to 3.5 min (110 atoms, 18 k-points) on 16 vCPUs (AMD EPYC), summing to 8.7 min.", "r²SCAN+U relaxation in a fixed cell, with its SCF unconverged (109 atoms, 8 k-points, spin-polarised): 17 min on 16 vCPUs (AMD EPYC).", "r²SCAN+U relaxation in a fixed cell (109 atoms, 8 k-points, spin-polarised, 21 steps): 4.6 h on 32 vCPUs (AMD EPYC).", "Together these used 208 vCPU-hours.", "Its runs, timed or not, include those on the perfect crystal, but not any shared ones behind its element's energy."]}}